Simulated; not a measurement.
{"formula": "Ba6PtAu2", "space_group": "P2_1/c", "property": "relaxed structure and formation energy", "method": {"name": "r²SCAN", "program": "our DFT code", "known_error": "On alloys and other crystals with few anions or none in our tests, it missed measured formation enthalpies by 0.05 eV per atom and volumes by 1.5% on average. Its competing phases and elements may have used any of our builds. Put on one zero, their energies agreed within 0.13 meV per atom in nine of ten, but about one magnetic run in fifty ended in another state."}, "notes": ["A learned potential took the relaxation's first steps, and DFT finished it. No distortion of lower symmetry was looked for, except any that an order of spins or orbitals brings, so the crystal may be unstable against one.", "The values with spin–orbit coupling rest on a further run, with no atom moved. All the others leave it out. In our tests on six compounds, our DFT code and VASP differed by 0.01 eV per atom on average in the coupling's effect on the formation energy.", "The hull is built from a list of measured and predicted phases of these elements, in the same method. Most of those were relaxed by a learned potential and then loosely by DFT, which in a few left the potential's cell as it was.", "In our tests the cohesive energies of 22 transition metals missed by 0.4 eV per atom on average, and a compound carries its elements' errors in proportion.", "The states at the Fermi level are averaged over about 0.1 eV.", "A label such as Ba1 counts that element's sites, in the structure's order.", "The formation energy is relative to bcc Ba, fcc Pt and fcc Au.", "Our list of phases has no other structure of this formula, so none was compared."], "values": {"formation_energy_eV_per_atom": -0.614, "energy_above_hull_meV_per_atom": 8, "cohesive_energy_eV_per_atom": 3.36, "band_gap_eV": 0.0, "states_at_fermi_level_per_eV_per_atom": 0.75, "unenhanced_sommerfeld_coefficient_mJ_per_K2_per_mol_of_atoms": 1.77, "density_g_per_cm3": 5.88, "volume_Å3_per_atom": 44.35, "magnetic_order": "none", "formation_energy_with_spin_orbit_eV_per_atom": -0.596, "band_gap_with_spin_orbit_eV": 0.0, "states_at_fermi_level_with_spin_orbit_per_eV_per_atom": 0.76, "dimensions_of_bonding": 3, "is_polar": false, "nearest_neighbours_Å": {"Ba–Pt": 3.06, "Ba–Au": 3.32}, "neighbours": {"Ba1": "1 Pt at 3.06 Å and 2 Au at 3.33 and 3.37 Å", "Ba2": "1 Pt at 3.18 Å and 2 Au at 3.32 and 3.48 Å", "Ba3": "1 Pt at 3.07 Å and 3 Au (1 at 3.33, 1 at 3.65 and 1 at 3.73 Å)", "Pt": "6 Ba (2 at 3.06, 2 at 3.07 and 2 at 3.18 Å) [octahedron, angles 87 to 93°]", "Au": "7 Ba at 3.32 to 3.73 Å"}, "lowest_mixture_of_other_formulas": [{"formula": "Ba3Au2", "space_group": "R-3", "share_of_atoms": 0.556, "formation_energy_eV_per_atom": -0.657, "structure_is_from": "the Materials Project"}, {"formula": "Ba3Pt", "space_group": "R-3", "share_of_atoms": 0.444, "formation_energy_eV_per_atom": -0.579, "structure_is_from": "our own calculations"}], "energy_above_that_mixture_meV_per_atom": 8}, "structure": {"cell": {"a": 7.922, "b": 8.458, "c": 13.659, "beta": 119.27}, "sites": [["Ba", "4e", 0.0682, 0.0648, 0.2369], ["Ba", "4e", 0.2603, 0.6908, 0.0885], ["Ba", "4e", 0.376, 0.1805, 0.062], ["Pt", "2a", 0, 0, 0], ["Au", "4e", 0.3294, 0.1075, 0.7806]], "relaxed_in": "r²SCAN", "before_relaxation": {"source": "a calculated one from the Open Quantum Materials Database", "space_group": "P2_1/c", "cell": {"a": 7.892, "b": 8.534, "c": 13.677, "beta": 120.12}, "sites": [["Ba", "4e", 0.0767, 0.0548, 0.2418], ["Ba", "4e", 0.2518, 0.6877, 0.0826], ["Ba", "4e", 0.3831, 0.1797, 0.0636], ["Pt", "2a", 0, 0, 0], ["Au", "4e", 0.3263, 0.1118, 0.7736]]}}, "notes_on_the_results": {"notes": ["The relaxed crystal is itself among the listed phases, one from OQMD.", "No lower state came from starting with parallel or opposed spins."]}, "run_times": {"relaxation_and_ground_state": ["The learned potential PET-MAD, first guess at the structure, which DFT may not use (18 atoms): 13 s on 4 vCPUs (AMD EPYC).", "Our DFT code, r²SCAN single point (18 atoms, 12 k-points, spin-polarised): 79 s on 4 vCPUs (AMD EPYC).", "Our DFT code, r²SCAN single point, 11 runs (18 atoms, 48 k-points, light settings): from 12 s to 2.6 min (spin-polarised) on 16 vCPUs (AMD EPYC), summing to 11 min.", "Our DFT code, r²SCAN relaxation, 2 runs (18 atoms): 25 s (120 k-points, 2 steps) and 51 s (60 k-points, 6 steps) on 16 vCPUs (AMD EPYC).", "Our DFT code, r²SCAN single point with band energies (18 atoms, 60 k-points, bands at 126 k-points): 59 s on 16 vCPUs (AMD EPYC).", "Our DFT code, r²SCAN single point with density of states (18 atoms, 30 k-points, 240-point k-mesh for the density of states): 31 s on 16 vCPUs (AMD EPYC).", "Our DFT code, r²SCAN+SOC single point with density of states (18 atoms, 30 k-points, 240-point k-mesh for the density of states): 93 s on 16 vCPUs (AMD EPYC).", "Together these used 4.1 vCPU-hours."]}}